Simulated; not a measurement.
{"formula": "LiMgBrCl2", "space_group": "P2_1/m", "property": "refractive index and optical absorption", "method": {"name": "r²SCAN+rVV10 by independent particles, moved to HSE06's gap, without excitons, local fields, phonons or spin–orbit coupling", "program": "dft", "known_error": "In our tests on 54 crystals with direct gaps over 1.2 eV, it missed the refractive index measured below the gap by 3% on average, while Abbe numbers were about a quarter too high, and absorption near the edge was often only half the measured."}, "notes": ["The onsets rest on HSE06's gap, which is too narrow in such halides, and leave out excitons, which lower a real edge and so take back part of that error. In our tests on five, that gap lay from 1.5 eV under the measured edge of absorption to 0.3 above it.", "The remaining notes are on the crystal's structure and ground state.", "The gap of a halide in r²SCAN+rVV10 is typically 25 to 35% too narrow, by our tests."], "caution": "Some of these results are doubtful; see the notes after them.", "values": {"refractive_index_at_long_wavelengths": 1.75, "electronic_permittivity": 3.05, "refractive_index_at_589_nm": 1.77, "refractive_index_at_589_nm_by_polarisation": {"perpendicular to the bc plane": 1.75, "along c": 1.78, "along b": 1.78}, "birefringence_at_long_wavelengths": 0.025, "birefringence_at_589_nm": 0.028, "abbe_number": 45, "onset_of_direct_absorption_at_1_per_μm_eV": 6.36, "onset_above_band_gap_eV": 0.07, "onset_of_direct_absorption_at_10_per_μm_eV": 7.01, "direct_absorption_at_589_nm_per_μm": 0, "efficiency_of_an_ideal_solar_cell_0.5_μm_thick_by_direct_absorption_percent": 0.0}, "structure": {"cell": {"a": 6.405, "b": 3.763, "c": 9.332, "beta": 104.3}, "sites": [["Li", "2e", 0.1912, 0.25, 0.4585], ["Mg", "2e", 0.3589, 0.25, 0.8373], ["Br", "2e", 0.5202, 0.25, 0.3316], ["Cl", "2e", 0.0014, 0.25, 0.6655], ["Cl", "2e", 0.7289, 0.25, 0.0104]], "relaxed_in": "r²SCAN+rVV10", "starting_structure": "a calculated one from the Alexandria database"}, "ground_state": {"method": "r²SCAN+rVV10", "program": "dft", "energy_above_hull_meV_per_atom": 20, "magnetic_order": "none"}, "notes_on_the_results": {"notes": ["Every transition is moved up by 0.50 eV, which makes the least direct gap 6.30 eV, as in HSE06. That is also its band gap, to within 0.02 eV.", "The transition across r²SCAN+rVV10's least direct gap, at Γ, is allowed: its Kane energy 2|p|²/m is 6.15 eV, as a mean over polarisations. That is summed over the 3 transitions within about 0.03 eV of the lowest. Another strong transition lies only 0.14 eV higher, and isn't counted.", "Some polarisation reaches 1 per μm at 6.34 eV, and at 6.45 eV all of them do, a spread of 0.11 eV. The first polarisation lies along b and the last at 37° from a, 90° apart.", "Up to 13 eV, the mean ε₂, smoothed by 0.1 eV, has a peak of 5.9 at 10.3 eV.", "Spin–orbit coupling, which is left out, narrows the least direct gap by 0.13 eV, and may move the onsets by as much.", "The remaining notes are on the crystal's structure and ground state.", "The crystal's relaxation moved far from the starting structure."]}, "run_times": {"this_property": ["HSE06 single point with band energies (10 atoms, 30 k-points, bands at 6 k-points): 11 s on 16 vCPUs (Intel Xeon).", "r²SCAN+rVV10 single point with independent-particle optics (10 atoms, 80 k-points, 79 bands, k·p interpolation between the k-points): 52 s on 4 vCPUs (Intel Xeon).", "r²SCAN+rVV10 single point with independent-particle optics (10 atoms, 80 k-points, 1 k-point for the optics, 27 empty bands): 25 s on 4 vCPUs (Intel Xeon).", "Together these used 8.1 vCPU-minutes."]}}